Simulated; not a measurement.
{"formula": "YAsP4", "space_group": "P2_1/m", "property": "electric field gradients and quadrupole couplings", "method": {"name": "r²SCAN", "program": "dft", "known_error": "In our tests on 74 crystals, 83 quadrupole couplings of various elements lay typically 10% from the measured ones, and within 25% four times in five, though small ones can be far off."}, "notes": ["The gradients are for atoms at rest. Vzz is the tensor's principal value of largest size. A coupling is the size of eQVzz/h, for the isotope's tabulated quadrupole moment Q (Stone, IAEA, INDC(NDS)-0833, 2021). A site's number counts its element's sites in the structure's order."], "caution": "The crystal's structure or ground state is in some doubt; see the notes after the results.", "values": {"sites": {"Y": {"Vzz_1e21_V_per_m2": 5.51, "asymmetry": 0.01}, "As": {"Vzz_1e21_V_per_m2": -28.3, "asymmetry": 0.32, "Vzz_axis": "along c", "isotope": "75As", "quadrupole_coupling_size_MHz": 213, "highest_NQR_line_MHz": 108}, "P1": {"Vzz_1e21_V_per_m2": -10.0, "asymmetry": 0.75}, "P2": {"Vzz_1e21_V_per_m2": -7.73, "asymmetry": 0.06}}}, "structure": {"cell": {"a": 5.004, "b": 9.553, "c": 5.418, "beta": 101.84}, "sites": [["Y", "2e", 0.014, 0.25, 0.1562], ["As", "2e", 0.7368, 0.25, 0.6109], ["P", "4f", 0.2887, 0.0255, 0.9042], ["P", "4f", 0.3827, 0.0886, 0.5481]], "relaxed_in": "r²SCAN", "starting_structure": "a calculated one, made by putting other elements into a structure from the Materials Project or the Crystallography Open Database and relaxing it with the learned potential PET-OMat"}, "ground_state": {"method": "r²SCAN", "program": "dft", "energy_above_hull_meV_per_atom": 15, "magnetic_order": "none"}, "notes_on_the_results": {"notes": ["By Löwdin's projections, As's p orbital along the axis of Vzz holds 1.54 electrons, and the two across it 1.00 each on average. These counts move charge from anions to cations, so they compare only between sites with like neighbours, and to about 0.03 electron. In our tests such counts followed large changes of a gradient, but not always those of about 10%.", "The remaining notes are on the crystal's structure and ground state.", "In r²SCAN, a gap as narrow as this crystal's is often half the real one, or less."]}, "run_times": {"this_property": ["r²SCAN single point with electric field gradients (12 atoms, 168 k-points): 15 s on 4 vCPUs (AMD EPYC).", "r²SCAN single point (12 atoms, 168 k-points): 22 s on 4 vCPUs (AMD EPYC).", "Together these used 2.5 vCPU-minutes."]}}